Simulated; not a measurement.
{"formula": "Na3Bi3USe8", "space_group": "R-3m", "property": "magnetic ground state among collinear orders", "method": {"name": "r²SCAN+rVV10", "program": "dft", "known_error": "On compounds of Ce, Yb and the actinides in our tests, it told rightly whether a magnet has a net moment or is an antiferromagnet in 29 of 41, and gave moments to 30 of 43 that have no magnetic order. Its competing phases and elements may have used any of our builds. Put on one zero, their energies agreed within 0.13 meV per atom in nine of ten, but about one magnetic run in fifty ended in another state."}, "notes": ["The moments are spins alone, and a site's is that within a sphere whose radius is about 0.4 of its atom's shortest bond.", "A label such as Se2 counts that element's sites, in the structure's order.", "The values with spin–orbit coupling rest on a further run, with no atom moved and the spins started along c. All the others leave it out. A small change in an actinide's spin doesn't show that the coupling matters little.", "A partly filled 5f shell has several states in r²SCAN, and a calculation can end in one that is up to 0.1 eV per atom above the lowest, with another gap and another ranking of the magnetic orders.", "The moments on uranium are the spins alone, without the orbital moment, which opposes the spin and is usually as large or larger. The real moments on uranium, and their order, may be quite different, or they may vanish.", "r²SCAN puts the filled 5f levels of uranium too high and the empty ones too low, so the real gap may be much wider than r²SCAN's.", "The ground state's band edges weren't searched for again with spin–orbit coupling, so its gap with that may be too wide. The ground state's two gaps alone don't show whether spin–orbit coupling has inverted the bands.", "With spin–orbit coupling a gap in r²SCAN+rVV10 is usually too narrow, unless the bands are inverted, so it needn't be nearer the real one than the gap without."], "caution": "Some of these results are doubtful; see the notes after them.", "structure": {"cell": {"a": 8.36, "c": 20.846}, "sites": [["Na", "9d", 0.5, 0, 0.5], ["Bi", "9e", 0.5, 0, 0], ["U", "3a", 0, 0, 0], ["Se", "6c", 0, 0, 0.2522], ["Se", "18h", 0.1622, 0.8378, 0.078]], "relaxed_in": "r²SCAN+rVV10", "starting_structure": "a calculated one from the Alexandria database"}, "values": {"magnetic_order": "antiferromagnetic", "kind_of_order_is_decided_in_this_method": true, "net_moment_μB_per_formula_unit": 0.0, "site_moments_μB": {"U": [2.0, -2.0], "Se2": [0.03, -0.03]}, "with_spin_orbit": {"sizes_of_spin_moments_μB": {"U": 1.82}}, "without_it_on_the_same_k_points": {"sizes_of_spin_moments_μB": {"U": 2.0}}, "list_of_orders_from_another_structure_or_filling": [{"order": "the ground state's order (spins opposed in 2/3 of the U–U pairs at 8.34 Å and 2/3 at 8.48 Å)", "energy_meV_per_magnetic_atom": -309}, {"order": "spins opposed in 2/3 of the U–U pairs at 8.34 Å and 1/3 at 8.48 Å", "energy_meV_per_magnetic_atom": -309}, {"order": "parallel spins", "energy_meV_per_magnetic_atom": 0}, {"order": "spins opposed in none of the U–U pairs at 8.34 Å and all at 8.48 Å", "energy_meV_per_magnetic_atom": 0.6}]}, "ground_state": {"method": "r²SCAN+rVV10", "program": "dft", "energy_above_hull_meV_per_atom": 16}, "notes_on_the_results": {"notes": ["By their coarse meshes of k-points, the list's energies can be several meV off.", "Spins are opposed in 2/3 of the U–U pairs at 8.36 Å and in 2/3 at 8.46 Å. The spins form alternating (012) layers, 5.9 Å apart. With its spins parallel, the net moment is 2.00 μB per formula unit, which counts the spin outside the spheres too.", "This is the lowest state found from seven collinear starts. The list's distances and energies, per U, are from rougher runs with fewer k-points, on the structure to which parallel spins first relaxed. With the two compared states relaxed and with the full k-points, this state lies 1.1 meV per U below parallel spins. The list leaves out the state without moments, which lies at +1061. In the list, the states at 0 and +0.6 are metals.", "Parallel spins gain 313 meV per U on leaving the crystal's symmetry, under which the electrons share a degenerate level's orbitals equally. That comes from filling some of those orbitals rather than others, together with the distortion, and mostly from the filling if the atoms hardly move. The comparison of the orders allows for it.", "Spin–orbit coupling, which the search of orders leaves out, splits an f shell's levels by itself, so the real crystal may gain nothing by distorting.", "In its magnetic order, a distortion strains the crystal by up to 0.3%, which is averaged out in the structure that is given.", "The list is from before parallel spins gained 313 meV per U, so its differences hold much of that gain, and aren't couplings of the spins."]}}